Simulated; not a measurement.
{"formula": "AgCdAlTe3", "space_group": "Cm", "property": "Pockels effect", "method": {"name": "r²SCAN perturbation theory for χ⁽²⁾, the Raman tensors and the Born charges, and r²SCAN+rVV10 finite displacements for the vibrations at Γ, in a clamped cell at 0 K and at low optical frequency", "program": "The DFT code, with our own scripts for combining those by Veithen, Gonze and Ghosez's formula", "known_error": "In our tests on three crystals whose gaps in r²SCAN are under 1.5 eV, CdSe's r was 0.9 times the measured one, GaAs's 1.4 times, and CuCl's had the wrong sign."}, "notes": ["r is in Voigt's notation, with x along a, y along b and z normal to both. Symmetry gives the entries that aren't listed, and all change sign in the inverted crystal.", "Each largest value is over all polarisations of the light and directions of the field. The field's sense, which isn't given, is the one that makes r positive, and its parts' signs follow that.", "A field E changes the refractive index n by −n³rE/2.", "The electrons' and the ions' parts are given for the six largest entries only.", "The values leave out spin–orbit coupling.", "The remaining notes are on the crystal's structure and ground state.", "r²SCAN+rVV10 puts Cu's and Ag's filled d levels too high, so such a compound's gap is typically 0.6 to 1.1 eV too narrow, and can close."], "structure": {"cell": {"a": 14.828, "b": 4.427, "c": 6.434, "beta": 115.74}, "sites": [["Ag", "2a", 0, 0, 0], ["Cd", "2a", 0.3283, 0, 0.3257], ["Al", "2a", 0.6595, 0, 0.6421], ["Te", "2a", 0.1602, 0, 0.8833], ["Te", "2a", 0.5014, 0, 0.2558], ["Te", "2a", 0.8242, 0, 0.5899]], "relaxed_in": "r²SCAN+rVV10", "starting_structure": "a calculated one, made by putting other elements into a structure from the Materials Project or the Crystallography Open Database and relaxing it with the learned potential PET-OMat"}, "values": {"largest_r_pm_per_V": 7.18, "largest_n3r_pm_per_V": 155, "largest_n3r_over_the_permittivity_along_the_field_pm_per_V": 15.4, "of_the_largest_r": {"light_polarised": "at θ = 23° from z and φ = 0° from x", "field": "at θ = 27° from z and φ = 0° from x", "electrons_part_pm_per_V": 5.97, "ions_part_pm_per_V": 1.21, "clamped_permittivity_along_the_field": 10.0, "vibrations_that_give_most": [{"frequency_cm-1": 122, "part_pm_per_V": 0.92, "kinetic_energy": "68% on Te and 26% on Ag"}, {"frequency_cm-1": 147, "part_pm_per_V": 0.49, "kinetic_energy": "63% on Te and 30% on Cd"}, {"frequency_cm-1": 332, "part_pm_per_V": -0.23, "kinetic_energy": "88% on Al and 12% on Te"}]}, "r_pm_per_V": {"r11": -5.96, "r33": 4.36, "r31": 3.61, "r53": 3.48, "r21": 2.06, "r62": 1.79, "r23": -1.75, "r51": 1.61, "r42": -1.58, "r13": 1.18}, "electrons_parts_pm_per_V": {"r11": -5.42, "r33": 3.81, "r31": 2.84, "r53": 2.88, "r21": 1.71, "r62": 1.68}, "ions_parts_pm_per_V": {"r11": -0.54, "r33": 0.55, "r31": 0.77, "r53": 0.6, "r21": 0.35, "r62": 0.11}, "refractive_indices_for_light_polarised": {"along b": 2.757, "at θ = 65° from z and φ = 0° from x": 2.775, "along c": 2.794}}, "ground_state": {"method": "r²SCAN+rVV10", "program": "dft", "energy_above_hull_meV_per_atom": 20, "magnetic_order": "none"}, "notes_on_the_results": {"notes": ["The electrons' response keeps r²SCAN's own gap, which is about 1.0 eV on its k-mesh, though a mesh can miss the band edges. The cell is clamped, as above its acoustic resonances, so the part that a piezoelectric strain adds is left out.", "The product n³r is largest for about the same light and field as r.", "The ratio of n³r to the clamped permittivity along the field is largest for about the same light and field as r."]}, "run_times": {"this_property": ["r²SCAN DFPT Raman tensors and χ⁽²⁾ with their ground state (6 atoms, 100 k-points, 567-point k-mesh for the density and further k-points of its own for the field's response): 8.7 min on 16 vCPUs (AMD EPYC).", "r²SCAN+rVV10 finite-difference Γ-point phonons with their ground state (6 atoms, 135 k-points): 86 s on 16 vCPUs (AMD EPYC).", "r²SCAN DFPT permittivity and Born charges with their ground state (6 atoms, 135 k-points, further k-points of its own for the field's response): 39 s on 16 vCPUs (AMD EPYC).", "Together these used 2.9 vCPU-hours."]}}